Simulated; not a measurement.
{"subject": "A step of wet etching: the Si–O bond of SiF₃–OB(OH)₂, attacked in water by OH⁻, with 3 further water molecules", "context": "The cluster is a free molecule that stands for one site of borosilicate glass, with no lattice to hold it. The etchant is met in TMAH, KOH and ammonia baths. Clusters and etchants are crossed systematically, so this needn't be a workable etch, and one step's rate isn't a film's etch rate.", "cluster_smiles": "OB(O)[O:2][Si:1](F)(F)F", "etchant_smiles": "[OH-:3]", "numbered_atoms": "1 is the centre, 2 leaves it, and 3 or an atom like it attacks. Protons on N, O, S and halogens are free to move, so the names are of the starting forms.", "total_charge": -1, "method": {"search": "A learned potential (OrbMol-v2), with a correction for the solvent that we fitted to DFT, searched at random for the complexes, intermediates and saddles, with protons passing directly or by way of the other molecules. It kept only paths on which the named etchant breaks the named bond, though a water may bind the centre too, and which leave the cluster's other bonds whole. So an attack by another of the molecules, on another bond or on a capping group may be faster. Most of that search ran on a quicker network that we taught to copy the potential, which then refined the lowest. All structures are closed shells, so no path by way of radicals, or of the solid's own electrons and holes, was searched.", "structures_and_vibrations": "B3LYP-D4 in PySCF, in a C-PCM continuum of water with SMD's radii (but at least 2 Å for metals), then converged the lowest candidates, followed each saddle downhill to both its ends by relaxations in short steps, and gave the vibrations, by differences of its forces. Its basis is def2-SVP on H to F, and def2-TZVP on heavier atoms without the main groups' f functions, with diffuse functions on N, chalcogens and halogens. Every structure, vibration and energy here is from DFT or beyond. ", "energies": "Final energies are single points by PySCF, in the def2-TZVPD basis with density fitting, in SMD's continuum of water at 25 °C, with SMD18's radii for Br and I and at least 2 Å for each metal. Elements past Kr have def2's scalar-relativistic core potentials, and there is no other relativity, no spin–orbit coupling and no counterpoise correction. The second continuum is C-PCM, with 1.2 times the van der Waals radii (1.32 Å for H, and at least 2.4 Å for metals) and no surface tensions. The values in a vacuum are on the same structures. There most ions with two or more negative charges don't bind their last electrons, which only the basis holds in. CCSD(T) is a composite estimate of its basis limit in a vacuum, with ωB97M-V's solvation energy added: Hartree–Fock in quadruple zeta, MP2's correlation extrapolated from triple and quadruple zeta (both by PySCF), and Psi4's DLPNO-CCSD(T) less its local MP2 in triple zeta, with its normal cut-offs, but for a tight one on pairs and looser ones on triples. The bases are jun-cc-pV(n+d)Z for H, B to F and Al to Cl, cc-pwCVnZ for the d block, and aug-cc-pwCVnZ less its highest diffuse shell for the heavier p block, with core potentials from Cu on. The d block's outer cores and the heavier p block's d shells are correlated, and other cores are frozen. On 14 small reactions of ours, the local approximation was 0.014 eV (0.6% of their mean size) from canonical CCSD(T) on average, and at most 0.04 eV (3%), and bound every complex a little too weakly.", "charges_and_bond_orders": "Charges, Wiberg's bond orders (both in intrinsic atomic orbitals) and frontier levels are ωB97M-V's in SMD. Atoms are numbered by their lines in that point's own structure, and angles are in degrees.", "free_energies": "A free energy adds to each method's energy the zero-point and thermal terms of a rigid rotor and harmonic oscillator, with Grimme's free-rotor entropy for soft modes, at 1 mol/L. Each state is the lowest arrangement that was found for it, with no symmetry number or entropy of conformers, so values are for one bond. Changes of conformer and of hydrogen bonds, the moves of protons away from an intermediate's centre or within the reactants' and products' complexes, and a metal's uptake of water are all taken to be fast.", "barriers_and_rates": "The barrier is the largest rise in free energy along the path, from the separate reactants, their complex, or any intermediate that is reached before that rise's top. B3LYP-D4, with estimated thermal terms, judges which minima off the path are so reached. But where such a minimum seemed deep enough to raise the barrier, and its way in lay within about 30 kJ/mol of that top, ωB97M-V at 25 °C settles it for all methods. Every method's barrier is along the path that is lowest by ωB97M-V, which needn't be its own lowest. Rates are Eyring's, with no tunnelling or recrossing. The continuum is that of pure water at 25 °C at every temperature, which is a rough stand-in for a hot or concentrated bath, and its own entropy is counted in the energy. Bringing molecules together costs a gas's entropy here, so a barrier from the separate reactants probably grows too fast with temperature, by roughly 15 kJ/mol in 100 K, and these rates give no reliable activation energy."}, "known_errors": "These calculations missed their check against measurements, in every method. On 31 measured rates of molecules in water, ωB97M-V's barriers are 13 kJ/mol (17%) off on average, which is over a hundredfold in rate. It orders 49 of 53 clearly different pairs of molecules' rates rightly, but its differences are about as far off as the measured ones are large. Against 19 etch rates of Si, Ge and their compounds, each taken as one site's barrier, it's 27 kJ/mol (30%) off, and orders only 16 of 21 clear pairs rightly, so it doesn't predict selectivities. Its 22 activation energies are 30 kJ/mol (51%) too low on average. No molecule tested an oxidation, fluoride's attack on Si, or any bond of Si or Ge but Si–O, and nothing tested HfO₂, ZrO₂, a low-k film or any III–V compound but AlN. For Si–O bonds, ωB97M-V's barriers are 13 kJ/mol (19%) too high on average for four methylsiloxanes with H₃O⁺ and OH⁻, but 30 (30%) too low against six etch rates of silica. Water's own path also runs in such a bath, so a barrier above water's doesn't mean that this etchant slows the step. In our own tests, three new searches in place of the one, with an earlier and less thorough way of following them up, moved 102 barriers by 4 kJ/mol (6%) on average, 13 of them by over 10, and by at most 26. Converging and vibrating the structures again in a triple-zeta basis on every atom moved 21 smaller cases' barriers by 1.2 kJ/mol (1.4%) on average, and by at most 4. The forces leave out the grid's response. Adding it, on a finer grid, moved 34 structures' free energies by 0.3 kJ/mol on average (0.4% of a typical barrier), and by at most 3.", "separate_reactants": {"about": "The zero of every level is the cluster alone at 1 mol/L, and the etchant together with its waters at 1 mol/L, each in the continuum.", "cluster": {"centre": "Si5", "centre's_charge": 2.17, "centre's_neighbours": [{"atoms": "Si5–O4", "group": "O(B), which leaves", "length_ang": 1.591, "bond_order": 0.75, "charge": -0.89, "hydrogen_bonds_accepted": 0}, {"atoms": "Si5–F6", "group": "F", "length_ang": 1.583, "bond_order": 0.67, "charge": -0.56, "hydrogen_bonds_accepted": 0, "angle_from_the_leaving_atom": 113}, {"atoms": "Si5–F7", "group": "F", "length_ang": 1.583, "bond_order": 0.67, "charge": -0.56, "hydrogen_bonds_accepted": 0, "angle_from_the_leaving_atom": 113}, {"atoms": "Si5–F8", "group": "F", "length_ang": 1.581, "bond_order": 0.67, "charge": -0.56, "hydrogen_bonds_accepted": 0, "angle_from_the_leaving_atom": 109}], "highest_filled_eV": -12.099, "lowest_empty_eV": 0.491}, "etchant_with_its_waters": {"molecules": "OH⁻ + 3 H₂O", "highest_filled_eV": -9.85}}, "mechanism": "associative: the centre takes a new group, and the bond breaks afterwards", "lowest_path_found": [{"point": "the reactants' complex", "molecules": "BSiHO₃F₃⁻ + 4 H₂O", "free_energy_at_25_C_kJ_per_mol": {"ωB97M-V": -20.1, "PBE0-D3(BJ)": -19.1, "r²SCAN-D4": -22.4, "LC-ωPBE-D3(BJ)": -15.1, "CCSD(T)": -20.7, "ωB97M-V in C-PCM": -22.4}, "energy_without_thermal_terms_by_ωB97M-V_kJ_per_mol": -80.0, "centre": "Si5", "centre's_charge": 2.14, "centre's_neighbours": [{"atoms": "Si5–O4", "group": "O(B), which leaves", "length_ang": 1.574, "bond_order": 0.82, "charge": -0.89, "hydrogen_bonds_accepted": 0}, {"atoms": "Si5–F6", "group": "F", "length_ang": 1.589, "bond_order": 0.66, "charge": -0.57, "hydrogen_bonds_accepted": 0, "angle_from_the_leaving_atom": 110}, {"atoms": "Si5–F7", "group": "F", "length_ang": 1.588, "bond_order": 0.66, "charge": -0.57, "hydrogen_bonds_accepted": 0, "angle_from_the_leaving_atom": 113}, {"atoms": "Si5–F8", "group": "F", "length_ang": 1.589, "bond_order": 0.65, "charge": -0.56, "hydrogen_bonds_accepted": 0, "angle_from_the_leaving_atom": 115}], "imaginary_modes_counted_as_real_per_cm": ["5i"]}, {"point": "saddle 1", "what": "Between the two ends of its descents, Si5–O12 forms and H20 moves from O12 to O1.", "unstable_mode_per_cm": "94i", "that_mode_mostly_changes": ["Si5–O12"], "free_energy_at_25_C_kJ_per_mol": {"ωB97M-V": -4.4, "PBE0-D3(BJ)": -0.3, "r²SCAN-D4": -6.6, "LC-ωPBE-D3(BJ)": 3.2, "CCSD(T)": -1.8, "ωB97M-V in C-PCM": -9.2}, "energy_without_thermal_terms_by_ωB97M-V_kJ_per_mol": -76.4, "centre": "Si5", "centre's_charge": 2.1, "centre's_neighbours": [{"atoms": "Si5–O4", "group": "O(B), which leaves", "length_ang": 1.583, "bond_order": 0.8, "charge": -0.88, "hydrogen_bonds_accepted": 0}, {"atoms": "Si5–F6", "group": "F", "length_ang": 1.593, "bond_order": 0.65, "charge": -0.57, "hydrogen_bonds_accepted": 0, "angle_from_the_leaving_atom": 118}, {"atoms": "Si5–F7", "group": "F", "length_ang": 1.595, "bond_order": 0.64, "charge": -0.57, "hydrogen_bonds_accepted": 0, "angle_from_the_leaving_atom": 118}, {"atoms": "Si5–F8", "group": "F", "length_ang": 1.612, "bond_order": 0.62, "charge": -0.59, "hydrogen_bonds_accepted": 0, "angle_from_the_leaving_atom": 104}, {"atoms": "Si5–O12", "group": "OH₂", "length_ang": 2.572, "bond_order": 0.13, "charge": -0.79, "hydrogen_bonds_accepted": 0, "angle_from_the_leaving_atom": 83}]}, {"point": "intermediate 1", "what": "an adduct", "molecules": "BSiH₃O₄F₃⁻ + 3 H₂O", "free_energy_at_25_C_kJ_per_mol": {"ωB97M-V": -87.4, "PBE0-D3(BJ)": -79.4, "r²SCAN-D4": -83.1, "LC-ωPBE-D3(BJ)": -82.1, "CCSD(T)": -83.0, "ωB97M-V in C-PCM": -91.6}, "energy_without_thermal_terms_by_ωB97M-V_kJ_per_mol": -167.4, "centre": "Si5", "centre's_charge": 2.01, "centre's_neighbours": [{"atoms": "Si5–O4", "group": "O(B), which leaves", "length_ang": 1.656, "bond_order": 0.66, "charge": -0.89, "hydrogen_bonds_accepted": 0}, {"atoms": "Si5–F6", "group": "F", "length_ang": 1.73, "bond_order": 0.48, "charge": -0.63, "hydrogen_bonds_accepted": 1, "angle_from_the_leaving_atom": 93}, {"atoms": "Si5–F7", "group": "F", "length_ang": 1.711, "bond_order": 0.48, "charge": -0.62, "hydrogen_bonds_accepted": 1, "angle_from_the_leaving_atom": 90}, {"atoms": "Si5–F8", "group": "F", "length_ang": 1.638, "bond_order": 0.6, "charge": -0.6, "hydrogen_bonds_accepted": 0, "angle_from_the_leaving_atom": 117}, {"atoms": "Si5–O12", "group": "OH", "length_ang": 1.669, "bond_order": 0.7, "charge": -0.89, "hydrogen_bonds_accepted": 1, "angle_from_the_leaving_atom": 121}]}, {"point": "saddle 2", "what": "Between the two ends of its descents, Si5–O10 forms.", "unstable_mode_per_cm": "57i", "that_mode_mostly_changes": ["Si5–O10"], "free_energy_at_25_C_kJ_per_mol": {"ωB97M-V": -52.4, "PBE0-D3(BJ)": -41.0, "r²SCAN-D4": -48.8, "LC-ωPBE-D3(BJ)": -45.4, "CCSD(T)": -45.2, "ωB97M-V in C-PCM": -58.5}, "energy_without_thermal_terms_by_ωB97M-V_kJ_per_mol": -133.6, "centre": "Si5", "centre's_charge": 2.0, "centre's_neighbours": [{"atoms": "Si5–O4", "group": "O(B), which leaves", "length_ang": 1.685, "bond_order": 0.62, "charge": -0.89, "hydrogen_bonds_accepted": 0}, {"atoms": "Si5–F6", "group": "F", "length_ang": 1.638, "bond_order": 0.58, "charge": -0.61, "hydrogen_bonds_accepted": 0, "angle_from_the_leaving_atom": 106}, {"atoms": "Si5–F7", "group": "F", "length_ang": 1.677, "bond_order": 0.56, "charge": -0.62, "hydrogen_bonds_accepted": 0, "angle_from_the_leaving_atom": 152}, {"atoms": "Si5–F8", "group": "F", "length_ang": 1.707, "bond_order": 0.51, "charge": -0.61, "hydrogen_bonds_accepted": 1, "angle_from_the_leaving_atom": 91}, {"atoms": "Si5–O9", "group": "OH", "length_ang": 1.72, "bond_order": 0.62, "charge": -0.89, "hydrogen_bonds_accepted": 1, "angle_from_the_leaving_atom": 88}, {"atoms": "Si5–O10", "group": "OH₂", "length_ang": 2.996, "bond_order": 0.05, "charge": -0.8, "hydrogen_bonds_accepted": 0, "angle_from_the_leaving_atom": 74}]}, {"point": "intermediate 2", "what": "an adduct", "molecules": "BSiH₅O₅F₃⁻ + 2 H₂O", "free_energy_at_25_C_kJ_per_mol": {"ωB97M-V": -64.4, "PBE0-D3(BJ)": -51.2, "r²SCAN-D4": -60.8, "LC-ωPBE-D3(BJ)": -60.1, "CCSD(T)": -53.2, "ωB97M-V in C-PCM": -69.1}, "energy_without_thermal_terms_by_ωB97M-V_kJ_per_mol": -150.0, "centre": "Si5", "centre's_charge": 1.95, "centre's_neighbours": [{"atoms": "Si5–O4", "group": "O(B), which leaves", "length_ang": 1.764, "bond_order": 0.51, "charge": -0.87, "hydrogen_bonds_accepted": 1}, {"atoms": "Si5–F6", "group": "F", "length_ang": 1.691, "bond_order": 0.51, "charge": -0.64, "hydrogen_bonds_accepted": 0, "angle_from_the_leaving_atom": 89}, {"atoms": "Si5–F7", "group": "F", "length_ang": 1.69, "bond_order": 0.52, "charge": -0.64, "hydrogen_bonds_accepted": 0, "angle_from_the_leaving_atom": 93}, {"atoms": "Si5–F8", "group": "F", "length_ang": 1.707, "bond_order": 0.51, "charge": -0.65, "hydrogen_bonds_accepted": 0, "angle_from_the_leaving_atom": 175}, {"atoms": "Si5–O9", "group": "OH", "length_ang": 1.743, "bond_order": 0.57, "charge": -0.91, "hydrogen_bonds_accepted": 1, "angle_from_the_leaving_atom": 91}, {"atoms": "Si5–O12", "group": "OH₂", "length_ang": 1.962, "bond_order": 0.35, "charge": -0.7, "hydrogen_bonds_accepted": 0, "angle_from_the_leaving_atom": 89}]}, {"point": "saddle 3", "what": "Between the two ends of its descents, Si5–O4 breaks, H15 moves from O9 to O4, H20 moves from O11 to O9 and H21 moves from O12 to O11.", "unstable_mode_per_cm": "613i", "that_mode_mostly_changes": ["O11–H20", "O9–H20"], "free_energy_at_25_C_kJ_per_mol": {"ωB97M-V": -23.3, "PBE0-D3(BJ)": -18.5, "r²SCAN-D4": -33.5, "LC-ωPBE-D3(BJ)": -25.2, "CCSD(T)": -4.7, "ωB97M-V in C-PCM": -24.5}, "energy_without_thermal_terms_by_ωB97M-V_kJ_per_mol": -103.6, "centre": "Si5", "centre's_charge": 1.93, "centre's_neighbours": [{"atoms": "Si5–O4", "group": "O(B), which leaves", "length_ang": 1.829, "bond_order": 0.45, "charge": -0.83, "hydrogen_bonds_accepted": 1}, {"atoms": "Si5–F6", "group": "F", "length_ang": 1.722, "bond_order": 0.49, "charge": -0.66, "hydrogen_bonds_accepted": 0, "angle_from_the_leaving_atom": 89}, {"atoms": "Si5–F7", "group": "F", "length_ang": 1.705, "bond_order": 0.5, "charge": -0.66, "hydrogen_bonds_accepted": 0, "angle_from_the_leaving_atom": 88}, {"atoms": "Si5–F8", "group": "F", "length_ang": 1.722, "bond_order": 0.49, "charge": -0.66, "hydrogen_bonds_accepted": 0, "angle_from_the_leaving_atom": 177}, {"atoms": "Si5–O10", "group": "OH", "length_ang": 1.771, "bond_order": 0.54, "charge": -0.91, "hydrogen_bonds_accepted": 1, "angle_from_the_leaving_atom": 90}, {"atoms": "Si5–O12", "group": "OH", "length_ang": 1.787, "bond_order": 0.52, "charge": -0.87, "hydrogen_bonds_accepted": 1, "angle_from_the_leaving_atom": 91}], "other_changing_bonds": [{"atoms": "O4–H15", "length_ang": 1.482, "bond_order": 0.2}, {"atoms": "O9–H15", "length_ang": 1.046, "bond_order": 0.63}, {"atoms": "O9–H20", "length_ang": 1.169, "bond_order": 0.46}, {"atoms": "O11–H20", "length_ang": 1.254, "bond_order": 0.38}, {"atoms": "O11–H21", "length_ang": 1.05, "bond_order": 0.62}, {"atoms": "O12–H21", "length_ang": 1.466, "bond_order": 0.23}]}, {"point": "the products' complex", "molecules": "SiH₂O₂F₃⁻ + BH₃O₃ + 2 H₂O", "free_energy_at_25_C_kJ_per_mol": {"ωB97M-V": -86.3, "PBE0-D3(BJ)": -80.0, "r²SCAN-D4": -83.0, "LC-ωPBE-D3(BJ)": -82.4, "CCSD(T)": -81.8, "ωB97M-V in C-PCM": -92.3}, "energy_without_thermal_terms_by_ωB97M-V_kJ_per_mol": -166.0, "centre": "Si5", "centre's_charge": 2.0, "centre's_neighbours": [{"atoms": "Si5–O4", "group": "OH(B), which leaves", "length_ang": 3.891, "bond_order": 0, "charge": -0.75, "hydrogen_bonds_accepted": 1}, {"atoms": "Si5–F6", "group": "F", "length_ang": 1.689, "bond_order": 0.51, "charge": -0.66, "hydrogen_bonds_accepted": 0}, {"atoms": "Si5–F7", "group": "F", "length_ang": 1.759, "bond_order": 0.45, "charge": -0.63, "hydrogen_bonds_accepted": 1}, {"atoms": "Si5–F8", "group": "F", "length_ang": 1.644, "bond_order": 0.58, "charge": -0.61, "hydrogen_bonds_accepted": 0}, {"atoms": "Si5–O9", "group": "OH", "length_ang": 1.667, "bond_order": 0.71, "charge": -0.93, "hydrogen_bonds_accepted": 0}, {"atoms": "Si5–O12", "group": "OH", "length_ang": 1.66, "bond_order": 0.71, "charge": -0.9, "hydrogen_bonds_accepted": 1}]}], "barrier": {"at_25_C_kJ_per_mol": {"ωB97M-V": 64.1, "PBE0-D3(BJ)": 60.8, "r²SCAN-D4": 49.6, "LC-ωPBE-D3(BJ)": 57.0, "CCSD(T)": 78.3, "ωB97M-V in C-PCM": 67.2}, "range_over_the_methods_kJ_per_mol": 28.7, "that_range_as_percent_of_ωB97M-V's_barrier": 45, "by_ωB97M-V_it_runs": "from intermediate 1 to saddle 3", "its_parts_by_ωB97M-V_kJ_per_mol": {"energy_in_a_vacuum": 139.8, "the_continuum": -76.0, "zero_point_energy": -9.5, "thermal_enthalpy": -7.5, "minus_T_times_entropy": 17.3}, "the_same_rise_by_the_structures'_B3LYP-D4_kJ_per_mol": 61.2}, "rates": [{"celsius": 25, "barrier_by_ωB97M-V_kJ_per_mol": 64.1, "log10_of_the_rate_per_second_with_1_mol_per_L_of_etchant": {"ωB97M-V": 1.6, "PBE0-D3(BJ)": 2.1, "r²SCAN-D4": 4.1, "LC-ωPBE-D3(BJ)": 2.8, "CCSD(T)": -0.9, "ωB97M-V in C-PCM": 1.0}}, {"celsius": 80, "barrier_by_ωB97M-V_kJ_per_mol": 66.9, "log10_of_the_rate_per_second_with_1_mol_per_L_of_etchant": {"ωB97M-V": 3.0, "PBE0-D3(BJ)": 3.5, "r²SCAN-D4": 5.1, "LC-ωPBE-D3(BJ)": 4.0, "CCSD(T)": 0.9, "ωB97M-V in C-PCM": 2.5}}], "another_path": {"mechanism": "associative: the centre takes a new group, and the bond breaks afterwards", "points": ["the reactants' complex", {"point": "saddle 4", "what": "Between the two ends of its descents, Si5–O12 forms.", "unstable_mode_per_cm": "75i", "that_mode_mostly_changes": ["Si5–O12"], "free_energy_at_25_C_kJ_per_mol": {"ωB97M-V": 0.1, "PBE0-D3(BJ)": 4.4, "r²SCAN-D4": -2.2, "LC-ωPBE-D3(BJ)": 8.6, "CCSD(T)": 4.0, "ωB97M-V in C-PCM": -5.7}, "energy_without_thermal_terms_by_ωB97M-V_kJ_per_mol": -71.1, "centre": "Si5", "centre's_charge": 2.1, "centre's_neighbours": [{"atoms": "Si5–O4", "group": "O(B), which leaves", "length_ang": 1.584, "bond_order": 0.79, "charge": -0.89, "hydrogen_bonds_accepted": 0}, {"atoms": "Si5–F6", "group": "F", "length_ang": 1.593, "bond_order": 0.65, "charge": -0.57, "hydrogen_bonds_accepted": 0, "angle_from_the_leaving_atom": 115}, {"atoms": "Si5–F7", "group": "F", "length_ang": 1.594, "bond_order": 0.64, "charge": -0.57, "hydrogen_bonds_accepted": 0, "angle_from_the_leaving_atom": 121}, {"atoms": "Si5–F8", "group": "F", "length_ang": 1.617, "bond_order": 0.61, "charge": -0.59, "hydrogen_bonds_accepted": 0, "angle_from_the_leaving_atom": 105}, {"atoms": "Si5–O12", "group": "OH₂", "length_ang": 2.516, "bond_order": 0.14, "charge": -0.78, "hydrogen_bonds_accepted": 0, "angle_from_the_leaving_atom": 83}]}, {"point": "intermediate 3", "what": "an adduct", "molecules": "BSiH₃O₄F₃⁻ + 3 H₂O", "free_energy_at_25_C_kJ_per_mol": {"ωB97M-V": -11.2, "PBE0-D3(BJ)": -10.8, "r²SCAN-D4": -18.0, "LC-ωPBE-D3(BJ)": -9.8, "CCSD(T)": -3.2, "ωB97M-V in C-PCM": -14.1}, "energy_without_thermal_terms_by_ωB97M-V_kJ_per_mol": -92.4, "centre": "Si5", "centre's_charge": 2.04, "centre's_neighbours": [{"atoms": "Si5–O4", "group": "O(B), which leaves", "length_ang": 1.619, "bond_order": 0.72, "charge": -0.89, "hydrogen_bonds_accepted": 0}, {"atoms": "Si5–F6", "group": "F", "length_ang": 1.632, "bond_order": 0.59, "charge": -0.6, "hydrogen_bonds_accepted": 0, "angle_from_the_leaving_atom": 118}, {"atoms": "Si5–F7", "group": "F", "length_ang": 1.634, "bond_order": 0.59, "charge": -0.6, "hydrogen_bonds_accepted": 0, "angle_from_the_leaving_atom": 120}, {"atoms": "Si5–F8", "group": "F", "length_ang": 1.673, "bond_order": 0.55, "charge": -0.63, "hydrogen_bonds_accepted": 0, "angle_from_the_leaving_atom": 95}, {"atoms": "Si5–O12", "group": "OH₂", "length_ang": 1.865, "bond_order": 0.43, "charge": -0.73, "hydrogen_bonds_accepted": 0, "angle_from_the_leaving_atom": 95}]}, {"point": "saddle 5", "what": "Between the two ends of its descents, H16 moves from O10 to O1 and H21 moves from O12 to O10.", "unstable_mode_per_cm": "930i", "that_mode_mostly_changes": ["O1–H16", "O10–H16", "O10–H21", "O12–H21"], "free_energy_at_25_C_kJ_per_mol": {"ωB97M-V": -17.2, "PBE0-D3(BJ)": -22.1, "r²SCAN-D4": -31.7, "LC-ωPBE-D3(BJ)": -20.0, "CCSD(T)": -6.4, "ωB97M-V in C-PCM": -23.2}, "energy_without_thermal_terms_by_ωB97M-V_kJ_per_mol": -82.9, "note": "By ωB97M-V, with the thermal terms, it lies under a neighbouring minimum, and so is no barrier from that side.", "centre": "Si5", "centre's_charge": 2.03, "centre's_neighbours": [{"atoms": "Si5–O4", "group": "O(B), which leaves", "length_ang": 1.632, "bond_order": 0.69, "charge": -0.88, "hydrogen_bonds_accepted": 0}, {"atoms": "Si5–F6", "group": "F", "length_ang": 1.641, "bond_order": 0.59, "charge": -0.61, "hydrogen_bonds_accepted": 0, "angle_from_the_leaving_atom": 117}, {"atoms": "Si5–F7", "group": "F", "length_ang": 1.641, "bond_order": 0.59, "charge": -0.61, "hydrogen_bonds_accepted": 0, "angle_from_the_leaving_atom": 118}, {"atoms": "Si5–F8", "group": "F", "length_ang": 1.683, "bond_order": 0.54, "charge": -0.64, "hydrogen_bonds_accepted": 0, "angle_from_the_leaving_atom": 94}, {"atoms": "Si5–O12", "group": "OH₂", "length_ang": 1.808, "bond_order": 0.49, "charge": -0.78, "hydrogen_bonds_accepted": 0, "angle_from_the_leaving_atom": 96}], "other_changing_bonds": [{"atoms": "O1–H16", "length_ang": 1.252, "bond_order": 0.37}, {"atoms": "O10–H16", "length_ang": 1.168, "bond_order": 0.47}, {"atoms": "O10–H21", "length_ang": 1.31, "bond_order": 0.34}, {"atoms": "O12–H21", "length_ang": 1.126, "bond_order": 0.5}]}, "intermediate 1", "saddle 2", "intermediate 2", "saddle 3", "the products' complex"], "barrier_at_25_C_kJ_per_mol": {"ωB97M-V": 64.1, "PBE0-D3(BJ)": 60.8, "r²SCAN-D4": 49.6, "LC-ωPBE-D3(BJ)": 57.0, "CCSD(T)": 78.3, "ωB97M-V in C-PCM": 67.2}}, "net_reaction": {"about": "That bond's reaction with the neutral reagent, between separate molecules in the continuum with no explicit water, each at 1 mol/L but for water, which is pure. Against eight measured equilibria, ωB97M-V's net reactions are 28 kJ/mol (109%) too favourable for the four in which HF replaces a borate's OH, and 6 (47%) off on average for the rest.", "smiles": "O + OB(O)O[Si](F)(F)F >> OB(O)O + O[Si](F)(F)F", "free_energy_at_25_C_kJ_per_mol": {"ωB97M-V": -14.6, "PBE0-D3(BJ)": -15.4, "r²SCAN-D4": -15.1, "LC-ωPBE-D3(BJ)": -15.1, "CCSD(T)": -13.5, "ωB97M-V in C-PCM": -14.0}, "energy_without_thermal_terms_by_ωB97M-V_kJ_per_mol": 1.0}, "other_saddles_or_held_points": {"about": "These are the structures' own B3LYP-D4 energies, with no thermal terms, above the reactants' complex. None is on the paths above.", "list": [{"between": ["intermediate 2", "an adduct"], "is_a_saddle": true, "energy_kJ_per_mol": -21.4, "changing_bonds_ang": ["O–H 1.49", "O–H 1.18", "O–H 1.04", "O–H 1.24", "O–H 1.05", "O–H 1.48"]}, {"between": ["the products' complex", "intermediate 1"], "is_a_saddle": true, "energy_kJ_per_mol": 1.4, "changing_bonds_ang": ["O–Si 2.69"]}]}, "starts_in_the_search": 7627, "series": ["SiF₃ bound to a glass's dopant through O, in which what changes is the group that leaves", "SiF₃–OB(OH)₂ with each etchant"], "structures_ang": {"the separate cluster": ["O -0.459 -1.882 -1.323", "B -0.449 -0.943 -0.343", "O -1.244 -1.026 0.756", "O 0.401 0.158 -0.443", "Si 0.747 1.443 0.429", "F -0.499 2.400 0.629", "F 1.290 1.078 1.870", "F 1.872 2.278 -0.303", "H 0.159 -1.699 -2.048", "H -1.817 -1.808 0.776"], "the reactants' complex": ["O 0.059 0.318 -0.090", "B -0.929 -0.428 0.378", "O -2.017 -0.027 1.120", "O -0.961 -1.848 0.147", "Si -0.208 -2.968 -0.664", "F -0.609 -4.401 -0.108", "F -0.577 -2.986 -2.209", "F 1.378 -2.901 -0.579", "O 0.225 2.904 0.280", "O 2.526 -0.319 0.853", "O -2.105 2.675 1.654", "O 1.109 -0.146 -2.510", "H 0.194 1.904 0.140", "H -2.041 0.945 1.295", "H 0.996 3.060 0.845", "H 1.620 -0.103 0.510", "H 2.681 -1.226 0.554", "H -1.264 2.900 1.178", "H -2.806 3.117 1.152", "H 1.997 -0.493 -2.341", "H 0.730 0.023 -1.604"], "saddle 1": ["O 0.281 -0.315 0.332", "B 0.258 0.431 -0.766", "O 1.297 1.161 -1.305", "O -0.930 0.557 -1.553", "Si -2.475 0.223 -1.626", "F -2.921 -1.008 -2.534", "F -3.329 0.323 -0.283", "F -3.111 1.441 -2.469", "O 3.651 1.035 0.132", "O -1.417 0.589 2.272", "O 2.402 -0.690 1.815", "O -1.765 -1.835 -0.256", "H 3.317 0.408 0.824", "H 2.130 1.111 -0.777", "H 3.823 1.864 0.604", "H -2.285 0.567 1.844", "H -0.796 0.267 1.570", "H 2.682 -1.610 1.704", "H 1.575 -0.588 1.243", "H -0.928 -1.390 0.073", "H -1.460 -2.542 -0.844"], "intermediate 1": ["O 1.529 -2.151 0.960", "B 0.748 -2.017 -0.151", "O 0.986 -2.887 -1.189", "O -0.229 -1.048 -0.194", "Si -1.338 -0.429 -1.258", "F -0.865 -1.499 -2.533", "F -1.913 0.642 -0.054", "F -2.820 -1.126 -1.292", "O -0.122 1.799 1.621", "O 0.839 2.707 -0.931", "O 1.046 -0.330 2.908", "O -0.962 0.894 -2.203", "H 1.335 -1.480 1.665", "H 0.393 -2.680 -1.935", "H -0.850 1.393 1.101", "H 0.621 2.511 0.002", "H 0.222 2.131 -1.429", "H -0.548 2.459 2.190", "H 1.875 -0.023 3.304", "H 0.648 0.472 2.489", "H -0.596 0.664 -3.070"], "saddle 2": ["O -2.322 -1.402 0.406", "B -1.181 -1.182 1.133", "O -0.850 -2.156 2.051", "O -0.443 -0.048 0.937", "Si 1.022 0.636 1.409", "F 0.654 1.655 2.638", "F 2.689 0.792 1.313", "F 1.346 -0.705 2.415", "O 0.880 1.713 0.076", "O 1.712 -1.351 -0.725", "O -2.647 0.340 -1.665", "O 0.045 0.481 -2.140", "H -2.473 -0.722 -0.298", "H -0.012 -1.914 2.485", "H 0.345 1.046 -1.375", "H 1.179 -0.826 -1.358", "H 2.629 -1.185 -0.986", "H -1.695 0.447 -1.915", "H -2.932 1.223 -1.385", "H 0.376 0.917 -2.939", "H 1.677 2.240 -0.074"], "intermediate 2": ["O 0.253 -2.608 -1.545", "B 0.705 -1.900 -0.444", "O 1.357 -2.638 0.514", "O 0.493 -0.558 -0.346", "Si 1.120 0.682 0.740", "F 0.634 1.854 -0.378", "F 2.680 0.583 0.098", "F 1.586 1.928 1.809", "O 1.370 -0.499 1.997", "O -1.213 0.188 -2.303", "O -2.676 1.204 -0.244", "O -0.693 0.897 1.459", "H -2.254 0.917 -1.093", "H 1.548 -2.021 1.266", "H -0.508 0.021 -1.625", "H -0.195 -2.042 -2.192", "H -0.830 0.831 -2.918", "H 1.904 -0.162 2.728", "H -2.894 2.141 -0.366", "H -0.937 0.159 2.040", "H -1.451 1.023 0.804"], "saddle 3": ["O -0.042 -1.397 2.551", "B 0.380 -1.548 1.254", "O 1.242 -2.584 0.935", "O 0.002 -0.710 0.247", "Si -1.377 0.488 0.162", "F -2.473 -0.806 0.465", "F -1.480 0.178 -1.511", "F -2.723 1.558 0.063", "O 1.426 -0.845 -1.830", "O -1.204 0.820 1.893", "O 1.344 1.542 -2.168", "O -0.243 1.808 -0.240", "H -0.584 -0.558 2.569", "H 1.488 -3.109 1.710", "H 0.808 -0.867 -0.987", "H 0.147 2.189 0.558", "H 0.959 -1.311 -2.543", "H -2.024 1.167 2.269", "H 2.195 1.960 -1.962", "H 1.454 0.297 -2.079", "H 0.705 1.728 -1.356"], "the products' complex": ["O -1.261 -2.631 -2.023", "B -0.830 -1.346 -1.794", "O -1.454 -0.287 -2.397", "O 0.238 -1.126 -0.964", "Si -0.231 2.513 0.332", "F -0.033 3.030 1.927", "F -0.487 2.012 -1.335", "F -1.846 2.806 0.427", "O 0.764 3.744 -0.192", "O 1.089 -2.845 0.899", "O 1.016 -0.753 2.692", "O 0.300 0.993 0.735", "H 1.077 -2.157 1.612", "H -1.115 0.576 -2.072", "H 0.528 -1.884 -0.389", "H -2.032 -2.673 -2.609", "H 0.435 -3.506 1.173", "H 0.886 3.763 -1.152", "H 1.891 -0.519 3.037", "H 0.286 0.310 0.026", "H 0.779 -0.022 2.069"], "saddle 4": ["O 0.373 -0.622 0.361", "B 0.416 -0.011 -0.811", "O 1.487 0.672 -1.365", "O -0.710 0.018 -1.693", "Si -2.107 -0.688 -1.932", "F -3.158 0.172 -2.765", "F -2.793 -1.543 -0.774", "F -1.808 -1.872 -2.994", "O -1.652 -0.017 1.912", "O 3.781 0.710 0.197", "O 2.394 -0.780 1.984", "O -2.914 1.012 -0.262", "H -1.311 0.610 2.566", "H 2.285 0.690 -0.787", "H -0.854 -0.273 1.348", "H 3.946 1.584 0.583", "H 3.389 0.171 0.934", "H 1.601 -0.751 1.349", "H 2.668 -1.708 2.014", "H -2.538 1.883 -0.459", "H -2.495 0.741 0.596"], "intermediate 3": ["O 1.001 0.835 1.194", "B -0.025 1.446 0.613", "O -1.036 2.105 1.328", "O -0.235 1.539 -0.772", "Si -0.245 0.769 -2.196", "F -1.662 0.141 -2.708", "F 1.158 0.505 -2.989", "F -0.506 2.151 -3.103", "O -0.017 -1.218 2.536", "O 2.294 -0.886 -0.174", "O -1.604 -1.709 0.391", "O 0.057 -0.917 -1.459", "H -1.098 -1.550 1.233", "H -0.868 2.061 2.280", "H -0.471 -0.906 3.333", "H 1.873 -0.140 0.395", "H 3.010 -0.470 -0.679", "H 0.395 -0.401 2.126", "H -2.376 -1.124 0.445", "H -0.620 -1.230 -0.771", "H 0.975 -1.001 -1.023"], "saddle 5": ["O 1.060 0.785 1.187", "B 0.067 1.490 0.622", "O -0.762 2.319 1.379", "O -0.249 1.502 -0.730", "Si -0.279 0.709 -2.155", "F -1.714 0.047 -2.596", "F 1.116 0.591 -3.010", "F -0.671 2.089 -3.036", "O -0.169 -1.220 2.549", "O 2.203 -0.834 -0.193", "O -1.570 -1.880 0.300", "O 0.149 -0.914 -1.485", "H -1.139 -1.651 1.164", "H -0.509 2.311 2.313", "H -0.695 -0.851 3.275", "H 1.717 -0.010 0.477", "H 2.923 -0.428 -0.699", "H 0.308 -0.444 2.153", "H -2.398 -1.376 0.289", "H -0.528 -1.295 -0.851", "H 1.141 -0.939 -0.952"]}, "run_times": ["search by a learned potential (OrbMol-v2) plus a model of solvation, 2 runs (11 to 21 atoms): 298 to 1,451 s each on 16 vCPUs (AMD EPYC).", "convergence of saddles, with the descents to their ends, by B3LYP-D4 in C-PCM water, in PySCF, 10 runs (21 atoms): 238 to 790 s each on 8 vCPUs (AMD EPYC, Intel Xeon).", "relaxation of the lowest candidates by B3LYP-D4 in C-PCM water, in PySCF, 5 runs (21 atoms): 274 to 610 s each on 8 vCPUs (AMD EPYC, Intel Xeon).", "vibrations by B3LYP-D4 in C-PCM water, in PySCF, 10 runs (21 atoms): 415 to 628 s each on 16 vCPUs (AMD EPYC, Intel Xeon).", "def2-TZVPD single points in PySCF, in four functionals in SMD water, and in ωB97M-V also in C-PCM and a vacuum, 18 runs (3 to 21 atoms): 18 to 907 s each on 4 vCPUs (AMD EPYC, Intel Xeon).", "search by a learned potential (OrbMol-v2) plus a model of solvation, 4 runs (3 to 10 atoms): 10 to 184 s each on 4 vCPUs (AMD EPYC).", "relaxation of the lowest candidates by B3LYP-D4 in C-PCM water, in PySCF, 5 runs (3 to 11 atoms): 16 to 211 s each on 4 vCPUs (AMD EPYC).", "vibrations by B3LYP-D4 in C-PCM water, in PySCF, 5 runs (3 to 11 atoms): 7 to 187 s each on 4 vCPUs (AMD EPYC)."]}